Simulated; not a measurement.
{"formula": "YFeO3", "space_group": "Pnma", "property": "surface energy and band edges", "of": {"face": "(1 2 1)", "termination": "O, with 2 O at 0.12 Å, O at 0.22 Å and O at 0.54 Å beneath it as cut"}, "method": {"name": "r²SCAN+U (U = 2.5 eV on Fe) on a slab, with HSE06 for the band edges that are marked so", "program": "dft", "known_error": "Magnets with a gap are untested, and on ten faces of other crystals ionisation energies were on average 0.8 eV too low in r²SCAN and 0.4 eV off in HSE06, and up to 1.7 and 1.1 too low. No slab in those tests had a U."}, "notes": ["The slab was started in the crystal's magnetic order, and no other was tried at the face.", "The band edges are the crystal's own, and leave out the face's states in the gap.", "The moments are sizes, for each element's outermost atoms, however deep those lie. Each is within a sphere whose radius is about 0.4 of its atom's shortest bond, so a change in that bond at the face changes the value by that alone.", "The cut breaks 14.4 Y–O (2.28 to 2.70 Å) and 9.6 Fe–O (2.01 to 2.03 Å) bonds per nm², for the two new faces together.", "With a U, the d or f electrons at a face may have several states, and no other was sought.", "The slab is bare and stoichiometric. A learned potential (PET-OMat) chose its cut and starting positions, from which r²SCAN+U relaxed it, with its middle held. A reconstruction may have been missed.", "The remaining notes are on the crystal's structure and ground state.", "In our tests on oxides, the gap in r²SCAN with a U missed measured ones by 0.5 eV on average, and was about as often too wide as too narrow.", "r²SCAN+U can choose the wrong magnetic order, or give one to a crystal that really has none."], "values": {"surface_energy_J_per_m2": 1.35, "ionisation_energy_eV": 6.5, "electron_affinity_eV": 3.81, "ionisation_energy_hse06_eV": 7.13, "electron_affinity_hse06_eV": 3.48, "gap_at_face_eV": 2.18, "filled_surface_states_above_valence_top_eV": 0.51, "tensile_surface_stress_averaged_over_directions_N_per_m": 1.5, "outer_atoms_move_out_from_slab_middle_A": {"O": -0.13}, "moment_within_spheres_of_topmost_atoms_μB": {"Fe": 3.76}, "their_moment_within_spheres_in_the_crystal_μB": {"Fe": 3.94}}, "structure": {"cell": {"a": 5.602, "b": 7.628, "c": 5.286}, "sites": [["Y", "4c", 0.0687, 0.25, 0.4811], ["Fe", "4a", 0, 0, 0], ["O", "4c", 0.459, 0.25, 0.6128], ["O", "8d", 0.1958, 0.558, 0.6929]], "relaxed_in": "r²SCAN+U (U = 2.5 eV on Fe)", "starting_structure": "a measured one from the Crystallography Open Database", "slab": {"atoms": 120, "thickness_A": 16.2, "surface_cell": {"a": 7.7, "b": 10.84, "gamma": 92.4}}}, "ground_state": {"method": "r²SCAN+U", "program": "dft", "energy_above_hull_meV_per_atom": 0, "magnetic_order": "antiferromagnetic"}, "run_times": {"this_property": ["The learned potential PET-OMat, first guess at the structure, which DFT may not use (20 atoms): 9 s on 4 vCPUs (Intel Xeon).", "The learned potential PET-OMat, screening and relaxations of candidate slabs, 4 runs: from 1.8 min (at most 96 atoms, 1 face) to 4.2 min (at most 200 atoms, 3 faces) on 16 vCPUs, summing to 13 min.", "r²SCAN+U relaxation in a fixed cell (80 atoms, 6 k-points, spin-polarised, cell with vacuum, 5 steps): 77 s on 16 vCPUs (AMD EPYC).", "r²SCAN+U single point, 4 runs (spin-polarised): from 25 s (20 atoms, 60 k-points) to 3.8 min (80 atoms, 6 k-points, cell with vacuum) on 4 vCPUs (Intel Xeon), summing to 5.4 min.", "r²SCAN+U relaxation in a fixed cell, 7 runs (spin-polarised, cell with vacuum): from 35 s (40 atoms, 9 k-points, 5 steps) to 1.8 min (120 atoms, 6 k-points, 6 steps) on 16 vCPUs (AMD EPYC), summing to 7.6 min.", "r²SCAN+U single point, 11 runs (spin-polarised, cell with vacuum): from 16 s (40 atoms, 6 k-points) to 84 s (120 atoms, 6 k-points) on 16 vCPUs (AMD EPYC), summing to 6.8 min.", "r²SCAN+U single point with band energies, 4 runs (spin-polarised, cell with vacuum): from 1.7 min (60 atoms, 12 k-points, bands at 22 k-points) to 3.5 min (120 atoms, 6 k-points, bands at 17 k-points) on 16 vCPUs (AMD EPYC), summing to 9.6 min.", "r²SCAN+U single point with band energies (20 atoms, 32 k-points, bands at 1 k-point, spin-polarised): 20 s on 4 vCPUs (AMD EPYC).", "HSE06 single point with band energies (20 atoms, 32 k-points, bands at 1 k-point, spin-polarised): 59 s on 16 vCPUs (Intel Xeon 6975P-C).", "HSE06 single point, 4 runs (spin-polarised, cell with vacuum): from 1.9 min (40 atoms, 6 k-points) to 5.3 min (80 atoms, 4 k-points) on 16 vCPUs (AMD EPYC), summing to 11 min.", "Together these used 14 vCPU-hours.", "These runs were for 4 cuts of its faces together."]}}